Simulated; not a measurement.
{"molecule": "SiH3(NHMe)", "what": "The cross section and rate for the ionisation of (methylamino)silane by electrons, with its polarisability, in the gas", "formula": "CH7NSi", "ligands": {"NHMe": "methylamido"}, "about": "Each species is calculated as one molecule in vacuum, in its lowest form found. Molecules are chosen to fill series, and some have never been made.", "series": ["The ions of MH3(NHMe), in the gas", "The ions of Si(NHMe)X3, in the gas", "The ions of SiH3X, in the gas", "The ions of SiHₙ(NHMe), in the gas"], "method": {"structure": "The lowest form found of the neutral, a singlet, from starts that the learned potential OrbMol-v2 proposed. It was relaxed in ωB97X-D3(BJ), in PySCF.", "cross_section": "The binary-encounter-Bethe (BEB) model of Kim and Rudd (Phys. Rev. A 50, 3954), a formula with no fitted constant, on the binding and kinetic energies of Hartree–Fock orbitals from PySCF 2.15.1. Those are in def2-TZVP. The level with the largest share (100%) of the orbital that ωB97X-D3(BJ)'s ion lacks is moved to ωB97M-V's vertical ionisation energy, as is any that lies above that, and the others keep Hartree–Fock's energies, which are often too deep. The rates depend strongly on those levels, so they're rougher than the peak. It's the total over all the ions that a collision gives, but leaves out excitation followed by autoionisation. Orbitals of like energies are listed together. Atoms beyond Ne have that basis uncontracted, and SBKJC core potentials, after Huo and Kim (Chem. Phys. Lett. 319, 576). Ionisation from those cores is left out.", "on_G₀W₀'s_levels": "The same sum, on ωB97X-D3(BJ)'s orbitals in that basis, with their binding energies from PySCF's G₀W₀ (density-fitted, by analytic continuation), and with no level moved. Each estimates a band of the photoelectron spectrum, without spin–orbit coupling, though beyond about 20 eV a real band often breaks up into satellites. Levels that DFT puts deeper than 40 eV only keep DFT's energies, and are marked so. A level's make-up is Löwdin's, in the free atoms' orbitals.", "dipole_and_polarisability": "ωB97M-V without its VV10 term, in PySCF, with all electrons in x2c-TZVPPall and diffuse functions. The polarisability is the electronic part alone, from the dipole in small static fields."}, "checks_against_measurements": ["On 13 measured peak cross sections of main-group molecules (etchants, CO2 and halides of Si, Ga, Ge and Sn), BEB on Hartree–Fock's levels is off by a mean of 1.54 Å² (20.6%), and it misses the limits that were set beforehand (20% in values, 50% in their differences, and 85% of those with the right sign). Its mean signed error is -9.8%, and its largest is 3.71 Å². Its differences between related molecules are 38% off, and 10 of the 11 that are clearly not zero have the right sign. On those 13, BEB on G₀W₀'s levels is off by 22.7%, and misses the limits too. On 7 more (alcohols, oxides of nitrogen and C2H2), which are too few to judge, the two are off by 12.5% and 20.6%, or 16.1% and 19.5% with a rough value for SiMe4.", "The rates, and the cross sections away from the peak, aren't checked.", "On 240 measured photoelectron bands up to 20 eV, of 50 small closed-shell molecules with no metal (matched in order), G₀W₀ is off by a mean of 0.24 eV (1.6%) and at most 1.0 eV, which passes the limit of 3% that was set beforehand. On 58 measured first bands of closed shells, many with heavy atoms, G₀W₀ is off by a mean of 0.15 eV (1.3%) and at most 0.5 eV, which passes the limit of 3% that was set beforehand. Radicals' aren't checked.", "On 16 measured polarisabilities (of hydrides, halides, three metallocenes and OsO4), ωB97M-V is off by a mean of 0.31 Å³ (3.6%), which passes the limit of 6% that was set beforehand, as do its trends. It had no case like this one, so this counts as unchecked."], "vertical_ionisation_energy_eV": {"ωB97M-V": 9.13, "PBE0-D3(BJ)": 8.95, "r²SCAN-D4": 8.83, "B2GP-PLYP-D3(BJ)": 9.12, "CCSD(T)": 9.22}, "Hartree–Fock_orbitals_[binding_eV,kinetic_eV,electrons]": [[10.2, 38.5, 2, "moved to the ionisation energy"], [12.9, 17.1, 4], [13.8, 31.8, 2], [15.4, 31.5, 2], [16.2, 26.6, 2], [17.3, 29.0, 2], [19.7, 19.2, 2], [24.6, 37.0, 2], [31.8, 46.7, 2], [306.2, 436.0, 2], [422.7, 601.8, 2]], "BEB_cross_section_Å²": {"10 eV": 0.126, "12 eV": 0.426, "15 eV": 1.28, "20 eV": 3.38, "30 eV": 6.54, "50 eV": 8.97, "70 eV": 9.4, "100 eV": 9.04, "200 eV": 7.03, "500 eV": 4.05, "1000 eV": 2.44}, "its_peak": {"eV": 70, "Å²": 9.4}, "BEB_rate_coefficient_for_Maxwellian_electrons_m³_per_s": {"kT = 2 eV": {"value": 2.5e-16, "with_the_methods'_highest_and_lowest_ionisation_energies": [2.4e-16, 2.9e-16]}, "kT = 3 eV": {"value": 1.9e-15, "with_the_methods'_highest_and_lowest_ionisation_energies": [1.9e-15, 2.1e-15]}, "kT = 5 eV": {"value": 1.2e-14, "with_the_methods'_highest_and_lowest_ionisation_energies": [1.2e-14, 1.3e-14]}, "kT = 10 eV": {"value": 6.5e-14, "with_the_methods'_highest_and_lowest_ionisation_energies": [6.5e-14, 6.7e-14]}}, "on_G₀W₀'s_levels": {"G₀W₀_levels_[binding_eV,kinetic_eV,electrons,make-up]": [[9.4, 39.8, 2, "72% N 2p, 23% H 1s"], [12.5, 17.2, 4, "55% H 1s, 34% Si 3p"], [13.1, 32.3, 2, "35% H 1s, 27% N 2p"], [14.6, 31.9, 2, "33% C 2p, 28% N 2p"], [15.2, 26.8, 2, "50% C 2p, 29% H 1s"], [16.3, 30.3, 2, "31% N 2p, 28% H 1s"], [18.3, 18.9, 2, "32% H 1s, 31% Si 3s"], [22.1, 37.8, 2, "33% H 1s, 32% C 2s"], [27.5, 47.3, 2, "50% N 2s"], [280.2, 435.5, 2, "99% C 1s", "DFT's"], [391.6, 601.4, 2, "100% N 1s", "DFT's"]], "BEB_cross_section_Å²": {"10 eV": 0.0778, "12 eV": 0.353, "15 eV": 1.39, "20 eV": 3.77, "30 eV": 7.14, "50 eV": 9.66, "70 eV": 10.1, "100 eV": 9.63, "200 eV": 7.45, "500 eV": 4.28, "1000 eV": 2.57}, "its_peak": {"eV": 69, "Å²": 10.1}, "BEB_rate_coefficient_for_Maxwellian_electrons_m³_per_s": {"kT = 2 eV": 2.4e-16, "kT = 3 eV": 2e-15, "kT = 5 eV": 1.3e-14, "kT = 10 eV": 7.1e-14}, "agreement": "Its first level, at 9.41 eV, is 3% above ωB97M-V's vertical ionisation energy. Its peak is 7% above that on Hartree–Fock's levels, and its rate at kT = 3 eV is 5% above theirs."}, "in_ωB97M-V": {"dipole_moment_D": 1.24, "mean_polarisability_Å³": 7.5}, "atoms_in_ωB97X-D3(BJ)_Å": "Si 0.000 0.000 0.000; H 0.045 -0.129 -1.479; H -0.786 1.233 0.298; H 1.363 0.176 0.559; C -1.942 -1.979 0.257; N -0.648 -1.448 0.659; H -2.786 -1.523 0.792; H -2.090 -1.799 -0.811; H -1.983 -3.061 0.412; H -0.377 -1.706 1.594", "run_times": ["ωB97X-D3(BJ) relaxations of a neutral species, with its vibrations, and its single points in four functionals and with spin–orbit coupling, and its ions at that structure, its Hartree–Fock orbitals and its dipole in small fields, in PySCF (10 atoms): 211 s on 4 vCPUs (Intel Xeon).", "ωB97X-D3(BJ) single points of a neutral and its cation, with the neutral's Hartree–Fock orbitals and G0W0 levels, in PySCF (10 atoms): 25 s on 4 vCPUs (Intel Xeon)."]}